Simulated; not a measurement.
{"formula": "Ta3ZnC2", "space_group": "P6_3/mmc", "property": "plasma frequency and Fermi velocity", "method": {"name": "r²SCAN", "program": "The DFT code and BoltzTraP2 26.3.1", "known_error": "In our tests on 28 metals, its plasma frequencies missed the measured ones by 13% in the median and were mostly too high, most of all in the magnets Fe and FeSn, at 1.7 and 2.6 times the measured."}, "notes": ["BoltzTraP2 interpolated the bands from 644 irreducible k-points. The sums over the Fermi surface are at 300 K, without spin–orbit coupling. The plasma frequency is Drude's, unscreened. All electrons are taken to have one mean free path λ, which isn't calculated. Correlations that make electrons heavier are left out."], "structure": {"cell": {"a": 3.138, "c": 18.611}, "sites": [["Ta", "2a", 0, 0, 0], ["Ta", "4f", "1/3", "2/3", 0.1334], ["Zn", "2b", 0, 0, 0.25], ["C", "4f", "1/3", "2/3", 0.5712]], "relaxed_in": "r²SCAN", "starting_structure": "a calculated one from the Open Quantum Materials Database"}, "values": {"plasma_frequency_eV": 3.18, "rms_fermi_velocity_1e5_m_per_s": 3.62, "resistivity_times_mean_free_path_1e-16_ohm_m2": 19.0, "lowest_plasma_frequency_eV": 2.74, "highest_plasma_frequency_eV": 3.38, "resistivity_times_mean_free_path_along_best_axis_1e-16_ohm_m2": 16.7, "resistivity_times_mean_free_path_along_worst_axis_1e-16_ohm_m2": 26.3}, "ground_state": {"method": "r²SCAN", "program": "dft", "energy_above_hull_meV_per_atom": 68, "magnetic_order": "none"}, "notes_on_the_results": {"notes": ["The plasma frequency is 3.38 eV in the ab plane and 2.74 along c, with a root mean square of 3.18. On their own k-mesh, these sums have 0.39 states per eV and atom at the Fermi level.", "The resistivity times λ is 16.7 × 10⁻¹⁶ Ω m² in the ab plane and 26.3 along c, with a harmonic mean of 19.0."]}, "run_times": {"this_property": ["r²SCAN single point with band energies (12 atoms, 441 k-points, bands at 54 k-points): 18 s on 4 vCPUs (Intel Xeon).", "r²SCAN single point with band energies, 6 runs (12 atoms, 441 k-points): from 9 s (bands at 144 k-points) to 16 s (bands at 320 k-points) on 16 vCPUs (AMD EPYC), summing to 83 s.", "BoltzTraP2, band interpolation and Boltzmann transport, 4 runs (12 atoms): from 3 s (5 bands, 54 irreducible k-points) to 9 s (6 bands, 644 irreducible k-points) on 4 vCPUs (AMD EPYC), summing to 21 s.", "Together these used 25 vCPU-minutes."]}}